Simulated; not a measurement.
{"formula": "CuNbTe2", "space_group": "P2_1/m", "property": "relaxed structure and formation energy", "method": {"name": "r²SCAN", "program": "dft", "known_error": "On compounds other than oxides and halides in our tests, it missed measured formation enthalpies by 0.06 eV per atom and volumes by 1.6% on average. Its competing phases and elements may have used any of our builds. Put on one zero, their energies agreed within 0.13 meV per atom in nine of ten, but about one magnetic run in fifty ended in another state."}, "notes": ["A learned potential took the relaxation's first steps, and DFT finished it. No distortion of lower symmetry was looked for, except any that an order of spins or orbitals brings, so the crystal may be unstable against one.", "The values with spin–orbit coupling rest on a further run, with no atom moved. All the others leave it out.", "The hull is built from a list of measured and predicted phases of these elements, in the same method. Most of those were relaxed by a learned potential and then loosely by DFT, which in a few left the potential's cell as it was.", "In our tests the cohesive energies of 22 transition metals missed by 0.4 eV per atom on average, and a compound carries its elements' errors in proportion.", "The states at the Fermi level are averaged over about 0.1 eV.", "A label such as Te1 counts that element's sites, in the structure's order.", "The formation energy is relative to fcc Cu, bcc Nb and trigonal Te.", "Our list of phases has no other structure of this formula, so none was compared."], "values": {"formation_energy_eV_per_atom": -0.399, "energy_above_hull_meV_per_atom": 24, "cohesive_energy_eV_per_atom": 4.12, "band_gap_eV": 0.0, "states_at_fermi_level_per_eV_per_atom": 0.34, "unenhanced_sommerfeld_coefficient_mJ_per_K2_per_mol_of_atoms": 0.8, "density_g_per_cm3": 7.53, "volume_Å3_per_atom": 22.68, "magnetic_order": "none", "formation_energy_with_spin_orbit_eV_per_atom": -0.392, "band_gap_with_spin_orbit_eV": 0.0, "states_at_fermi_level_with_spin_orbit_per_eV_per_atom": 0.33, "dimensions_of_bonding": 3, "is_polar": false, "nearest_neighbours_Å": {"Cu–Cu": 2.51, "Cu–Te": 2.59, "Nb–Te": 2.78}, "neighbours": {"Cu": "2 Cu at 2.51 Å, 4 Te (1 at 2.59, 2 at 2.62 and 1 at 2.67 Å) and 1 Nb at 2.93 Å [CuTe₄, with angles of 94, 103, 106 and 123°]", "Nb": "6 Te (3 at 2.78, 2 at 2.96 and 1 at 3.07 Å), 1 Cu at 2.93 Å and 2 Nb at 3.07 Å [NbTe₆ octahedron, uneven bonds, angles 74 to 113°]", "Te1": "1 Cu at 2.59 Å and 3 Nb at 2.78 Å", "Te2": "3 Cu (2 at 2.62 and 1 at 2.67 Å) and 3 Nb (2 at 2.96 and 1 at 3.07 Å)"}, "lowest_mixture_of_other_formulas": [{"formula": "Cu3NbTe4", "space_group": "P-43m", "share_of_atoms": 0.5, "formation_energy_eV_per_atom": -0.358, "structure_is_from": "the Materials Project"}, {"formula": "Nb3Te4", "space_group": "P6_3/m", "share_of_atoms": 0.438, "formation_energy_eV_per_atom": -0.559, "structure_is_from": "the Materials Project"}, {"formula": "Cu", "share_of_atoms": 0.062}], "energy_above_that_mixture_meV_per_atom": 24}, "structure": {"cell": {"a": 6.784, "b": 3.851, "c": 7.32, "beta": 108.41}, "sites": [["Cu", "2e", 0.1032, 0.25, 0.092], ["Nb", "2e", 0.3262, 0.25, 0.5059], ["Te", "2e", 0.506, 0.25, 0.2134], ["Te", "2e", 0.9941, 0.25, 0.7088]], "relaxed_in": "r²SCAN", "before_relaxation": {"source": "a calculated one from the Materials Project", "space_group": "P2_1/m", "cell": {"a": 6.797, "b": 3.841, "c": 7.328, "beta": 107.75}, "sites": [["Cu", "2e", 0.1078, 0.25, 0.0911], ["Nb", "2e", 0.3255, 0.25, 0.5056], ["Te", "2e", 0.51, 0.25, 0.2123], ["Te", "2e", 0.9951, 0.25, 0.7061]]}}, "notes_on_the_results": {"notes": ["Through its 4 Te, Cu shares a face with 1 Nb, edges with 2 Cu, and corners with 2 Cu (Cu–Te–Cu 94°) and 9 Nb. Through its 6 Te, Nb shares a face with 1 Cu, edges with 6 Nb, and corners with 9 Cu.", "The relaxed crystal is itself among the listed phases, one from the Materials Project, and the Materials Project or the COD lists a sample in its space group.", "No lower state came from starting with parallel or opposed spins."]}, "run_times": {"relaxation_and_ground_state": ["r²SCAN single point, 13 runs: from 6 s (8 atoms, 200 k-points, light settings) to 64 s (16 atoms, 100 k-points, spin-polarised, light settings) on 4 vCPUs, summing to 5.0 min.", "r²SCAN single point (16 atoms, 105 k-points, spin-polarised, light settings): 3 s on one H100 GPU.", "r²SCAN relaxation (8 atoms, 210 k-points, 7 steps): 9 s on 16 vCPUs (AMD EPYC).", "r²SCAN single point with band energies (8 atoms, 240 k-points, bands at 343 k-points): 66 s on 4 vCPUs (Intel Xeon Platinum 8375C).", "r²SCAN single point with density of states (8 atoms, 96 k-points, 768-point k-mesh for the density of states): 16 s on 4 vCPUs (Intel Xeon 6975P-C).", "r²SCAN+SOC single point with density of states (8 atoms, 96 k-points, 768-point k-mesh for the density of states): 57 s on 4 vCPUs (AMD EPYC 9R45).", "Together these used 32 vCPU-minutes and 3 s of an H100."]}}